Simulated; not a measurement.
{"material": "amorphous Si₅₄B₃₄C₁₂ at 2.315 g/cm³", "nominal_atomic_percent": {"B": 34.0, "C": 12.0, "Si": 54.0}, "how_its_cells_were_made": "Learned potentials (NEPs) cooled 6 melts of about 100 atoms (starting temperature 2700 to 3700 K) at 5.8 to 30 K/ps, at the stated density. Of several coolings of each, the amorphous one of lowest energy was annealed by the learned potential PET-MAD. The amorphous ones were 4 from NEP89 and 2 from the NEP fitted to PBEsol. VASP, in r²SCAN+rVV10 without spin, then relaxed each glass's atoms at 0 K. Springs hindered gas molecules from forming while it was hot. The density is an input. So fast a quench leaves far more dangling bonds than a real film has, and the composition may really crystallise or unmix.", "cell": "Number 3 of 6. One cell's values scatter about the glass's.", "atoms_in_the_cell": {"B": 34, "C": 12, "Si": 54}, "structure": {"method": "A learned potential's quench, last relaxed in r²SCAN+rVV10 by our DFT code.", "cubic_cell_side_angstrom": 11.331, "positions_angstrom": {"B": [[1.68, 1.32, 0.36], [0.21, 3.14, 9.49], [6.43, 4.86, 1.17], [4.42, 5.6, 9.1], [1.38, 5.69, 10.07], [4.73, 7.27, 9.24], [4.05, 2.2, 9.77], [0.37, 1.6, 6.03], [7.61, 1.65, 6.3], [5.23, 3.71, 1.44], [0.36, 4.35, 10.75], [3.44, 1.57, 7.99], [3.03, 11.29, 8.16], [6.55, 1.59, 7.59], [8.51, 3.29, 6.15], [8.9, 5.12, 9.21], [1.42, 2.78, 10.7], [6.22, 3.14, 8.39], [2.1, 4.41, 11.05], [11.02, 3.67, 7.91], [9.17, 3.75, 8.0], [2.84, 4.94, 9.43], [7.83, 2.72, 7.66], [0.79, 3.32, 6.53], [5.04, 1.93, 8.35], [5.99, 0.45, 8.96], [10.17, 5.27, 8.03], [7.44, 4.17, 8.75], [0.26, 4.88, 9.08], [3.01, 3.38, 10.07], [7.32, 5.69, 9.36], [5.9, 4.73, 8.88], [10.09, 2.38, 8.75], [4.28, 0.59, 9.29]], "C": [[0.17, 8.07, 0.89], [5.71, 9.45, 6.58], [8.66, 7.35, 2.4], [5.91, 7.71, 3.96], [9.18, 8.72, 11.03], [6.09, 6.37, 0.94], [9.26, 10.29, 2.18], [7.0, 0.88, 0.99], [6.37, 9.28, 1.28], [6.52, 10.96, 3.83], [11.17, 8.22, 3.85], [8.42, 9.43, 4.9]], "Si": [[7.25, 10.68, 2.07], [1.65, 1.91, 2.29], [1.31, 7.62, 10.7], [0.41, 9.17, 5.4], [5.06, 3.21, 3.44], [9.56, 1.35, 10.45], [9.56, 8.89, 6.27], [6.73, 10.51, 7.71], [4.21, 6.66, 1.22], [5.79, 6.41, 5.44], [7.32, 0.27, 10.49], [8.07, 0.16, 4.81], [4.06, 7.5, 3.45], [0.97, 8.47, 2.43], [0.72, 8.58, 8.68], [9.71, 8.61, 9.24], [8.34, 4.23, 1.44], [9.35, 8.82, 3.36], [3.59, 8.1, 10.74], [11.26, 1.72, 3.76], [5.84, 7.71, 7.52], [1.15, 0.1, 5.02], [2.17, 8.2, 6.69], [1.5, 4.74, 5.13], [10.4, 3.07, 5.48], [7.85, 5.1, 5.31], [9.47, 0.65, 2.99], [10.69, 0.78, 7.63], [3.8, 9.99, 6.72], [3.35, 11.0, 4.6], [8.56, 1.94, 1.26], [1.99, 3.04, 8.24], [10.33, 9.81, 0.66], [7.34, 9.18, 10.94], [1.11, 10.88, 8.78], [3.08, 9.51, 2.76], [8.96, 5.63, 3.24], [4.47, 9.76, 0.81], [6.77, 7.62, 2.18], [3.34, 4.53, 1.3], [9.8, 5.05, 11.17], [6.33, 7.06, 10.46], [8.28, 7.11, 8.22], [3.65, 0.67, 0.04], [5.13, 0.86, 3.69], [2.71, 3.64, 3.38], [3.24, 6.39, 5.43], [5.34, 1.71, 1.32], [6.51, 9.3, 4.82], [9.67, 6.38, 6.36], [0.22, 0.14, 10.93], [9.73, 7.26, 0.75], [9.06, 10.39, 7.93], [11.03, 6.3, 4.34]]}}, "density": {"method": "It's an input.", "g_per_cm3": 2.31}, "pressure": {"method": "The static pressure at that density, in r²SCAN+rVV10 by our DFT code.", "known_error": "It was within 1.5 GPa of VASP's in 19 films. It depends on the quench, and isn't a prediction of a deposited film's stress.", "gpa": -3.7}, "thermal_conductivity": {"method": "Calculated by the harmonic theory of Allen and Feldman, in r²SCAN+rVV10 without spin, by our plane-wave PAW DFT code. That relaxed the cell's atoms again at its volume, to 0.003 eV/Å, and found its force constants by perturbation theory, at 500 eV and the k-point (¼, ¼, ¼). They were interpolated to 4×4×4 wavevectors. The long-ranged forces of the Born charges are left out in this cell, where the filled and empty levels at that k-point, which may be a defect's, lie within 0.5 eV, and the levels there are smeared by 0.05 eV. A mode's diffusivity sums its couplings to the others by the heat flux, and we gave that sum's delta function a Gaussian's standard deviation of 1.4 meV, which is four spacings of the lower half of the modes. The modes have Bose–Einstein statistics, and the structure is frozen at every temperature. Anharmonicity, the long free paths of sound waves, any electrons' heat and a film's interfaces are left out.", "known_error": "It failed its check, and can read far too low. For 17 films of silicon nitride, silicon and carbon at room temperature, it gave a median 0.7 of the measured value, and 0.4 to 1.0 for eight in ten. It told them apart no better than one constant does. Hydrogenated silicon came out at a third of the measured value, and a bulk diamond-like carbon at under a tenth. Three carbon films read 0.8 to 1.5 at room temperature, and 0.4 to 0.9 at 100 K.", "cautions": ["Some of these results are doubtful; see the notes after them."], "at_300_k_w_per_m_k": 0.824, "along_x_y_and_z_at_300_k_w_per_m_k": [0.97, 0.737, 0.764], "by_temperature_w_per_m_k": {"100 K": 0.415, "150 K": 0.594, "200 K": 0.707, "250 K": 0.778, "300 K": 0.824, "400 K": 0.877, "500 K": 0.905, "600 K": 0.922}, "notes_on_the_results": {"cautions": ["In this cell, halving or doubling the Gaussian changes the value at 100 K by 14%."]}}, "run_times": ["r²SCAN+rVV10 relaxation, perturbation theory and Allen–Feldman sums in our DFT code (100 atoms): 471 s on 16 vCPUs (AMD EPYC)."]}